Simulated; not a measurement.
{"title": "First ligand exchange, on amorphous InGaZnO₄ with 6.9 OH per nm²: SiMe₃(NHSiMe₃) binds at O–H and loses NHSiMe₃ as SiMe₃(NH₂)", "sort": "first ligand exchange", "process": "Steps of this sort occur in a precursor's half-cycle of atomic layer deposition. These molecules and this surface are one of many combinations that were calculated for comparison, and need not be a working process.", "equation": "O–H* + SiMe₃(NHSiMe₃) → O–SiMe₃* + SiMe₃(NH₂)", "notation": "A star marks what is bound to the surface. Me is methyl, NHSiMe₃ is trimethylsilylamido and NH₂ is amido.", "surface": "amorphous InGaZnO₄ with 6.9 OH per nm²", "molecules": ["SiMe₃(NHSiMe₃), hexamethyldisilazane (HMDS)", "SiMe₃(NH₂), aminotrimethylsilane"], "series": [{"series": "on several surfaces: SiMe₃(NHSiMe₃) binds at X–H and loses NHSiMe₃ as SiMe₃(NH₂)", "what_changes": "the surface", "here": "amorphous InGaZnO₄ with 6.9 OH per nm²"}, {"series": "on amorphous InGaZnO₄ with 6.9 OH per nm²: SiMe₃L binds at O–H and loses L as HL", "what_changes": "the ligand L", "here": "NHSiMe₃"}], "method": {"slab": "The slab was cut from a glass that the learned potential PET-MAD-S 1.6 quenched from the melt, and that r²SCAN+rVV10 relaxed to zero stress. Its lower part is held, and carries three split water molecules. That potential placed the water, and annealed the slab, and r²SCAN+rVV10 then chose among several forms. This is one patch of 1.2 nm² of one glass, whose sites differ from each other and from other patches'. For this record DFT relaxed all but the 49 held atoms of the slab's 105 (Ga₁₂In₁₂Zn₁₂H₁₄O₅₅), in a periodic cell of 10.83 by 10.76 Å at 88° (1.16 nm²) that is 30 Å high. Any DFT that went into making the slab beforehand, as for its lattice constants, was done in our DFT code, another plane-wave PAW code.", "dft": "Plane-wave PAW DFT in VASP 6.6.1, with a cutoff of 500 eV, the Γ point alone, Gaussian smearing of 0.01 eV and a dipole correction. Each gas is one molecule in a box, at the same cutoff. The PAW datasets are VASP's C_GW_new, Ga_d, H_GW, In_d, N_GW_new, O_GW_new, Si and Zn_GW, whose projectors are applied in real space on slabs. Structures were converged on r²SCAN+rVV10's own forces, to 0.03 eV/Å unless a doubt says otherwise, by our optimiser, in which a learned potential only chooses the next point. Each energy is then a single point from a fresh start, with its total moment held at a whole number. Where a closed shell on a slab had orbitals that polarise easily, or a narrow gap, a start with opposed moments was tried too, and a triplet if that won, if the gap was narrow or, in r²SCAN+rVV10, if one atom had filled and empty levels close together. A molecule with a small gap was tried at other total moments. Other methods began from r²SCAN+rVV10's moments, and on a slab kept an open shell's total. The lowest state is given, and that search can miss a lower one. The values in HSE06-D3(BJ), rev-vdW-DF2 and RPBE are such single points on r²SCAN+rVV10's structures, and not those methods' own minima or saddles. RPBE has no dispersion term, so can put a state that dispersion binds, as it does a large adsorbed molecule, far too high. Short launches in RPBE start each run, seed its spins, and print the charges of r²SCAN+rVV10's orbitals, which they then hold still. Their energies and forces, of which VASP can warn, aren't used.", "search": "Paths were searched with the potential PET-MAD (PET-MAD-S 1.6, learned from r²SCAN without spin), with D3(BJ) added. From 11 choices of reacting atoms it relaxed 224 poses with the bonds half made, tried to climb from 32 of them to saddles, and drove the bonds from 20 other starts, and found 45 paths, repeats included. The choices were of these sorts: at an OH bonded to one Ga, with that group's own hydrogen; at an OH bonded to two Zn, with that group's own hydrogen; at an OH bonded to one Ga and one In, with that group's own hydrogen; at an OH bonded to one Ga, with the proton of a neighbour, an OH bonded to one Ga; at an OH bonded to two Zn, with the proton of a neighbour, an OH bonded to one In and one Zn; at an OH bonded to one Ga, with the proton of a neighbour, an OH bonded to two Zn; at an OH bonded to one Ga and one In, with the proton of a neighbour, an OH bonded to one Ga and one In. A second learned potential made 171 further searches for saddles and relaxed 200 poses of the adsorbed gas. 7 of the lowest paths were then tried in DFT. The record gives one that runs downhill from the gas if there is one, and otherwise the lowest, preferring those without side reactions. Each saddle has a negative curvature in DFT, and was followed down on both sides. A lower path, or another reaction altogether, may exist. Any barrier between the gas and the path's start wasn't searched for in DFT.", "zero_point_terms": "They are harmonic, from the vibrations of 20 atoms at and around the reacting bonds, with all the others held. Each is for r²SCAN+rVV10's own states, and needn't suit a method whose value is between others. None is given for a value whose free molecule isn't wholly among those atoms. DFT's are from central differences of 0.03 Å, which soften the turning of an X–H, so that a free H₂'s or HF's reads up to about 200i cm⁻¹. "}, "known_errors": ["This sort of step missed our check against measurements. Against 4 measured apparent activation energies, of silanes with silica's OH and of water with Al–CH₃, with zero-point terms added, r²SCAN+rVV10 was off by 0.27 eV on average (31% of their mean size), and too low in 2. On the same structures the error was 0.26 eV (30%) in HSE06-D3(BJ), 0.28 eV (33%) in rev-vdW-DF2, 0.48 eV (56%) in RPBE. Of 5 differences over 0.3 eV between those cases, r²SCAN+rVV10 had the right sign in 3, and was off by 0.45 eV (55%) on average. One reference was measured in supercritical CO₂, and one is our slope through two measured rates. No barrier of a metal precursor, or on a nitride, was checked. As a rough test of energies, one molecule's ligand exchanges in r²SCAN+rVV10 released this share of a whole cycle's measured heat, which includes the film's condensation: 72% for Al₂O₃. These checks, and any counts of repeated searches, are from calculations in our DFT code, another code. On our DFT code's structures for 81 cases, VASP's barriers and energies differed from that code's by a mean 0.016 eV in r²SCAN+rVV10 (1.4% of their mean size), by 0.009 eV or less in HSE06-D3(BJ) and RPBE (under 1%), and by 0.031 eV in rev-vdW-DF2 (3%). In the 38 quickest of 64 cases that were repeated whole, r²SCAN+rVV10's values differed by a median 0.013 eV (1%). But three of those searches ended with another path or site, and had values up to fourfold, or 1.5 eV, apart.", "In 97 random steps of this kind, searched with one potential, a second search with twice the tries found a path more than 0.1 eV lower, or one with no barrier, in 16, where barriers averaged 0.9 eV. Three slower ones hadn't ended, and neither search can find a mechanism that wasn't among its routes.", "In our DFT code, a finer k-mesh moved barriers and reaction energies by under 0.01 eV on average (under 1%), and by 0.17 eV at most.", "Energies are electronic ones, extrapolated to no smearing, with no zero-point, thermal or entropy terms and no spin–orbit coupling. They hold for this slab and coverage, and the slab's size wasn't varied for this case."], "reacting_bonds": {"site_and_mechanism": "at an OH bonded to one Ga and one In, with that group's own hydrogen", "bonds_to_form": ["H96–N123", "Si106–O82"], "bonds_to_break": ["O82–H96"], "bonds_free_to_break_or_stay": ["Si106–N123"]}, "outcome": "One saddle was found on the path. The path's largest rise is from the path's end to the products apart.", "values": [{"quantity": "barrier", "definition": "The energy of the saddle less that of the adsorbed complex. The path itself starts 0.29 eV above the latter, and no barrier between those two was calculated.", "eV": {"r²SCAN+rVV10": 1.13, "HSE06-D3(BJ)": 1.24, "rev-vdW-DF2": 1.04, "RPBE": 1.06}, "agreement": "The slab's 3 methods with dispersion span 0.20 eV, or 18% of r²SCAN+rVV10's value.", "zero_point_term_to_add_eV": {"r²SCAN+rVV10": 0.05}}, {"quantity": "saddle's energy from the gas", "definition": "The energy of the saddle less that of the reactants apart. It's negative where the saddle lies below the gas's level.", "eV": {"r²SCAN+rVV10": -0.23, "HSE06-D3(BJ)": -0.24, "rev-vdW-DF2": -0.17, "RPBE": 1.36}, "agreement": "The slab's 3 methods with dispersion agree on the sign, and span 0.07 eV, or 30% of r²SCAN+rVV10's value. RPBE, without dispersion, has the opposite sign to r²SCAN+rVV10."}, {"quantity": "reverse barrier", "definition": "The energy of the saddle less that of the path's end.", "eV": {"r²SCAN+rVV10": 1.79, "HSE06-D3(BJ)": 1.75, "rev-vdW-DF2": 1.54, "RPBE": 1.12}, "agreement": "The slab's 3 methods with dispersion span 0.25 eV, or 14% of r²SCAN+rVV10's value.", "zero_point_term_to_add_eV": {"r²SCAN+rVV10": 0.01}}, {"quantity": "largest rise", "definition": "Each method's own largest rise from one state to a later one, between the reactants and the products, among the states that it calculated. In r²SCAN+rVV10 it's from the path's end to the products apart.", "eV": {"r²SCAN+rVV10": 1.27, "HSE06-D3(BJ)": 1.24, "rev-vdW-DF2": 1.04, "RPBE": 1.36}, "agreement": "The slab's 3 methods with dispersion span 0.23 eV, or 18% of r²SCAN+rVV10's value."}, {"quantity": "adsorption energy", "definition": "The energy of the adsorbed complex less that of the reactants apart. It's negative where the gas binds, before it reacts. Places near the reacting sites were searched, and DFT also began from the lowest pose of a separate search over the whole face.", "eV": {"r²SCAN+rVV10": -1.37, "HSE06-D3(BJ)": -1.48, "rev-vdW-DF2": -1.21, "RPBE": 0.3}, "agreement": "The slab's 3 methods with dispersion agree on the sign, and span 0.27 eV, or 20% of r²SCAN+rVV10's value. RPBE, without dispersion, has the opposite sign to r²SCAN+rVV10."}, {"quantity": "reaction energy", "definition": "The energy of the products apart less that of the reactants apart. It's negative where the step releases energy. The surface after was relaxed from this path's end, and may not be in its lowest form.", "eV": {"r²SCAN+rVV10": -0.75, "HSE06-D3(BJ)": -0.78, "rev-vdW-DF2": -0.68, "RPBE": -0.34}, "agreement": "The slab's 3 methods with dispersion agree on the sign, and span 0.10 eV, or 13% of r²SCAN+rVV10's value. RPBE, without dispersion, has the same sign as r²SCAN+rVV10."}, {"quantity": "reaction energy to the lowest product found", "definition": "The same equation's energy, to the lowest product of a separate search over sites and conformers, which a learned potential proposed and DFT relaxed. No path to that product was calculated. This case's series take this value. Its route or site, before it relaxed: at an OH bonded to one Ga, with that group's own hydrogen. In it O66 is bonded to Si106 and Ga81; Si106 is bonded to O66, C107, C115 and C111. It's the lower of the two in r²SCAN+rVV10, but in RPBE the product of the plain reaction energy lies lower.", "eV": {"r²SCAN+rVV10": -0.89, "HSE06-D3(BJ)": -0.91, "rev-vdW-DF2": -0.77, "RPBE": -0.26}, "agreement": "The slab's 3 methods with dispersion agree on the sign, and span 0.14 eV, or 16% of r²SCAN+rVV10's value. RPBE, without dispersion, has the same sign as r²SCAN+rVV10."}, {"quantity": "reaction energy before anything leaves", "definition": "The energy of the path's end less that of the reactants apart.", "eV": {"r²SCAN+rVV10": -2.02, "HSE06-D3(BJ)": -1.99, "rev-vdW-DF2": -1.71, "RPBE": 0.24}, "agreement": "The slab's 3 methods with dispersion agree on the sign, and span 0.31 eV, or 15% of r²SCAN+rVV10's value. RPBE, without dispersion, has the opposite sign to r²SCAN+rVV10."}, {"quantity": "desorption energy of what leaves", "definition": "The energy of the products apart less that of the path's end. It includes the surface's relaxation afterwards, and no barrier to it was searched for.", "eV": {"r²SCAN+rVV10": 1.27, "HSE06-D3(BJ)": 1.21, "rev-vdW-DF2": 1.04, "RPBE": -0.58}, "agreement": "The slab's 3 methods with dispersion agree on the sign, and span 0.23 eV, or 18% of r²SCAN+rVV10's value. RPBE, without dispersion, has the opposite sign to r²SCAN+rVV10."}], "rate_constants": {"about": "log₁₀ of rates in s⁻¹ over one saddle at one site, by harmonic transition-state theory. Each takes its method's energies, and r²SCAN+rVV10's quantum vibrations of the atoms that the zero-point terms cover, with those under 50 cm⁻¹ raised to that. The spread is that of the methods with dispersion. It isn't the whole error, since tunnelling, other paths, anharmonic motion and the other atoms' entropy are left out. None is given where a barrier is too low for the theory, or from a molecule that the method binds by under 3kT. They haven't been checked against measurements, and aren't rates of growth or etching.", "tables": [{"of": "From the adsorbed complex over the saddle. The molecule can desorb instead, so this doesn't rank gases by how readily they react. Another stretch of the step rises by more than this barrier, so the whole step can be slower.", "rates": [{"celsius": 100, "log10_per_second": {"r²SCAN+rVV10": -4.0, "HSE06-D3(BJ)": -5.4, "rev-vdW-DF2": -2.7, "RPBE": null}, "spread_in_decades": 2.7}, {"celsius": 200, "log10_per_second": {"r²SCAN+rVV10": -0.6, "HSE06-D3(BJ)": -1.8, "rev-vdW-DF2": 0.4, "RPBE": null}, "spread_in_decades": 2.2}, {"celsius": 300, "log10_per_second": {"r²SCAN+rVV10": 1.5, "HSE06-D3(BJ)": 0.6, "rev-vdW-DF2": 2.3, "RPBE": null}, "spread_in_decades": 1.7}, {"celsius": 400, "log10_per_second": {"r²SCAN+rVV10": 3.0, "HSE06-D3(BJ)": 2.2, "rev-vdW-DF2": 3.7, "RPBE": null}, "spread_in_decades": 1.5}]}, {"of": "Backwards from the path's end over the saddle. The molecule can desorb instead, so this doesn't rank gases by how readily they react.", "rates": [{"celsius": 100, "log10_per_second": {"r²SCAN+rVV10": -12.4, "HSE06-D3(BJ)": -11.9, "rev-vdW-DF2": -9.1, "RPBE": null}, "spread_in_decades": 3.3}, {"celsius": 200, "log10_per_second": {"r²SCAN+rVV10": -7.3, "HSE06-D3(BJ)": -6.9, "rev-vdW-DF2": -4.7, "RPBE": null}, "spread_in_decades": 2.6}, {"celsius": 300, "log10_per_second": {"r²SCAN+rVV10": -4.0, "HSE06-D3(BJ)": -3.6, "rev-vdW-DF2": -1.8, "RPBE": null}, "spread_in_decades": 2.2}, {"celsius": 400, "log10_per_second": {"r²SCAN+rVV10": -1.6, "HSE06-D3(BJ)": -1.4, "rev-vdW-DF2": 0.2, "RPBE": null}, "spread_in_decades": 1.8}]}]}, "notes": ["HSE06-D3(BJ)'s exact exchange is on VASP's coarser grid (PRECFOCK = Fast). "], "states": {"about": "All of these are r²SCAN+rVV10's, unless a key names another method. An atom's number is its place in the cell, and a bonded neighbour is any atom within about 1.3 times the sum of the covalent radii, which at a saddle can be a mere contact. Energies count from the surface before the step, with any arriving gas far away. An imaginary wavenumber is from DFT's curvature along a direction that the optimiser's model gave, so its size is roughly a lower limit. Stiff vibrations are the harmonic ones above 1300 cm⁻¹, of the atoms around the reacting bonds alone. A slab's gap and edges are those of the whole thin slab at its k-points, surface states and underside included, so they aren't the material's own. Where a molecule has no bound empty level, its LUMO is a state of its box. The dipole is the whole cell's, and is positive where its positive end is on top. Bader's charges are from VASP's smooth valence density, in basins that critic2 found, and in tests lay up to 0.23 e from those of our DFT code (about 6% of Si's, and 10% of H's). ", "in_order": [{"state": "the surface before the step", "is": "a minimum", "lengths_Å": {"O82–H96": 0.96}, "stiff_vibrations_per_cm": [3811], "bonded_neighbours_Å": {"O82": "H96 0.96, Ga84 1.95, In63 2.11", "H96": "O82 0.96"}, "bader_charges_e": {"O82": -1.3, "H96": 0.66}, "gap_eV": {"r²SCAN+rVV10": 1.87, "HSE06-D3(BJ)": 3.0}, "band_edges_from_the_vacuum_eV": {"r²SCAN+rVV10": {"highest_filled": -5.87, "lowest_empty": -4.0}, "HSE06-D3(BJ)": {"highest_filled": -6.69, "lowest_empty": -3.68}}, "dipole_e_Å": -0.35}, {"state": "the arriving gas", "is": "a molecule of Si₂C₆H₁₉N", "lengths_Å": {"Si106–N123": 1.73}, "bonded_neighbours_Å": {"Si106": "N123 1.73, C111 1.87, C115 1.87, C107 1.87", "N123": "H133 1.01, Si120 1.73, Si106 1.73"}, "bader_charges_e": {"Si106": 2.87, "N123": -2.0}, "homo_lumo_gap_eV": {"r²SCAN+rVV10": 5.45, "HSE06-D3(BJ)": 5.77}}, {"state": "the adsorbed complex", "is": "a minimum off the path, the lowest that was found with the gas whole, which may lie at another site", "energy_eV": -1.37, "lengths_Å": {"Si106–N123": 1.75, "N123–H105": 1.76, "H133–O66": 1.97}, "bonded_neighbours_Å": {"O66": "H102 0.97, Ga81 1.80", "H105": "O76 1.01", "Si106": "N123 1.75, C111 1.87, C107 1.87, C115 1.87", "N123": "H133 1.03, Si106 1.75, Si120 1.76", "H133": "N123 1.03"}, "bader_charges_e": {"O66": -1.29, "H105": 0.66, "Si106": 2.87, "N123": -2.0, "H133": 0.5, "sum over the atoms from the gas": 0.07}, "gap_eV": {"r²SCAN+rVV10": 1.9, "HSE06-D3(BJ)": 3.04}, "dipole_e_Å": -0.14}, {"state": "the path's start", "is": "a minimum", "energy_eV": -1.08, "lengths_Å": {"H96–N123": 1.72, "Si106–O82": 3.44, "O82–H96": 1.0, "Si106–N123": 1.75}}, {"state": "the saddle", "is": "a saddle", "energy_eV": -0.23, "lengths_Å": {"H96–N123": 1.03, "Si106–O82": 2.24, "O82–H96": 1.91, "Si106–N123": 1.9}, "angles_deg": {"O82–H96–N123": 116, "Si106–N123–H96": 101, "H96–O82–Si106": 68, "N123–Si106–O82": 75}, "bonded_neighbours_Å": {"O82": "Ga84 1.89, In63 2.04, Si106 2.24", "H96": "N123 1.03", "Si106": "C111 1.87, C107 1.87, C115 1.91, N123 1.90, O82 2.24", "N123": "H133 1.03, H96 1.03, Si120 1.83, Si106 1.90"}, "bader_charges_e": {"O82": -1.29, "H96": 0.52, "Si106": 2.85, "N123": -1.78}, "gap_eV": {"r²SCAN+rVV10": 1.87, "HSE06-D3(BJ)": 3.01}, "dipole_e_Å": -0.01}, {"state": "the path's end", "is": "a minimum", "energy_eV": -2.02, "lengths_Å": {"H96–N123": 1.02, "Si106–O82": 1.67, "O82–H96": 2.56, "Si106–N123": 4.36}, "bonded_neighbours_Å": {"O82": "Si106 1.67, Ga84 1.99, In63 2.13", "H96": "N123 1.02", "Si106": "O82 1.67, C115 1.86, C107 1.87, C111 1.87", "N123": "H96 1.02, H133 1.03, Si120 1.79, Ga70 2.16"}, "bader_charges_e": {"O82": -1.48, "H96": 0.45, "Si106": 2.9, "N123": -1.63}, "gap_eV": {"r²SCAN+rVV10": 1.9, "HSE06-D3(BJ)": 3.04}, "dipole_e_Å": 0.13, "other_bonds_since_the_reactants": "Ga70–N123 formed"}, {"state": "the surface after the step", "is": "a minimum", "lengths_Å": {"Si106–O82": 1.67}, "bonded_neighbours_Å": {"O82": "Si106 1.67, Ga84 1.95, In63 2.10", "Si106": "O82 1.67, C115 1.86, C111 1.86, C107 1.87"}, "bader_charges_e": {"O82": -1.46, "Si106": 2.9}, "gap_eV": {"r²SCAN+rVV10": 1.86, "HSE06-D3(BJ)": 3.0}, "band_edges_from_the_vacuum_eV": {"r²SCAN+rVV10": {"highest_filled": -5.76, "lowest_empty": -3.91}, "HSE06-D3(BJ)": {"highest_filled": -6.59, "lowest_empty": -3.59}}, "dipole_e_Å": -0.29}, {"state": "the leaving gas", "is": "a molecule of SiC₃H₁₁N", "lengths_Å": {"H96–N123": 1.01}, "stiff_vibrations_per_cm": [1580, 3534, 3621], "bonded_neighbours_Å": {"H96": "N123 1.01", "N123": "H133 1.01, H96 1.01, Si120 1.73"}, "bader_charges_e": {"H96": 0.43, "N123": -1.65}, "homo_lumo_gap_eV": {"r²SCAN+rVV10": 5.58, "HSE06-D3(BJ)": 5.98}}]}, "structures": {"about": "Positions in Å of the reacting groups and the atoms that hold them, with the vacuum along +z. The slab is periodic in its plane, so two bonded atoms may be printed a cell apart. The minima and saddles are r²SCAN+rVV10's.", "the path's start": "In63 1.50 2.57 16.12; Ga70 -2.43 3.35 15.02; O82 1.00 4.30 17.15; Ga84 0.20 5.35 15.75; H96 0.60 4.45 18.06; Si106 1.36 5.85 20.20; C107 2.66 4.51 20.35; H108 2.83 4.01 19.39; H109 3.61 4.95 20.67; H110 2.39 3.74 21.08; C111 1.98 7.19 19.06; H112 2.20 6.78 18.06; H113 2.91 7.63 19.45; H114 1.25 7.99 18.93; C115 1.00 6.55 21.89; H116 0.62 5.79 22.57; H117 0.25 7.35 21.83; H118 1.90 6.97 22.34; C119 -2.53 4.97 21.14; Si120 -1.28 4.07 20.09; C121 -2.17 3.25 18.67; C122 -0.38 2.78 21.10; N123 -0.08 5.18 19.46; H124 -2.06 5.50 21.97; H125 -3.28 4.29 21.55; H126 -3.06 5.71 20.52; H127 -2.80 3.97 18.14; H128 -1.47 2.79 17.96; H129 -2.83 2.46 19.05; H130 -1.09 2.01 21.43; H131 0.10 3.19 21.99; H132 0.39 2.27 20.50; H133 -0.47 5.87 18.79", "the saddle": "In63 1.49 2.55 16.16; Ga70 -2.44 3.33 15.02; O82 0.91 4.18 17.24; Ga84 0.28 5.29 15.85; H96 -0.87 4.13 17.92; Si106 0.82 4.62 19.43; C107 1.81 3.04 19.58; H108 1.31 2.17 19.15; H109 2.76 3.14 19.04; H110 2.04 2.81 20.62; C111 1.73 6.20 19.00; H112 2.24 6.17 18.03; H113 2.47 6.38 19.79; H114 1.04 7.04 18.99; C115 0.39 5.02 21.25; H116 -0.11 4.21 21.78; H117 -0.24 5.91 21.35; H118 1.32 5.23 21.80; C119 -3.11 4.30 20.98; Si120 -2.23 3.30 19.69; C121 -3.38 2.81 18.32; C122 -1.35 1.79 20.33; N123 -0.99 4.40 18.91; H124 -2.45 4.62 21.79; H125 -3.92 3.71 21.41; H126 -3.55 5.18 20.51; H127 -3.81 3.69 17.83; H128 -2.86 2.21 17.56; H129 -4.21 2.21 18.70; H130 -2.09 1.14 20.82; H131 -0.57 2.01 21.06; H132 -0.91 1.21 19.51; H133 -1.40 5.35 18.86", "the path's end": "In63 1.43 2.56 16.10; Ga70 -2.41 3.32 15.29; O82 0.76 4.23 17.23; Ga84 0.22 5.36 15.69; H96 -1.73 3.81 17.69; Si106 1.30 4.78 18.71; C107 2.22 3.36 19.50; H108 1.57 2.49 19.63; H109 3.09 3.04 18.92; H110 2.58 3.65 20.50; C111 2.44 6.24 18.45; H112 3.27 6.03 17.77; H113 2.87 6.57 19.40; H114 1.87 7.08 18.03; C115 -0.14 5.28 19.79; H116 -0.79 4.43 20.01; H117 -0.73 6.05 19.29; H118 0.22 5.67 20.74; C119 -4.18 3.69 19.95; Si120 -3.39 2.54 18.72; C121 -4.68 1.42 17.98; C122 -1.98 1.59 19.49; N123 -2.68 3.55 17.42; H124 -3.45 4.38 20.39; H125 -4.66 3.14 20.75; H126 -4.94 4.31 19.46; H127 -5.54 1.99 17.63; H128 -4.27 0.89 17.12; H129 -5.03 0.72 18.75; H130 -2.35 0.80 20.15; H131 -1.36 2.25 20.11; H132 -1.34 1.13 18.74; H133 -3.22 4.43 17.46"}, "run_times": ["search for the step's paths with the learned potential PET-MAD and D3(BJ) (133 atoms): 5,781 s on 16 vCPUs (AMD EPYC).", "first guesses at the step's saddles with the learned potential PET-MAD and D3(BJ) (133 atoms): 681 s on 16 vCPUs (AMD EPYC).", "searches for saddles and their ends with a learned potential, and not DFT, 3 runs (133 atoms): 45 to 208 s each on one shared H100.", "turning groups about their bonds, with no energies: 4 s on 4 vCPUs (AMD EPYC).", "relaxations with a learned potential, and not DFT, 2 runs (117 to 133 atoms): 37 to 42 s each on one shared H100.", "checks of the proposed structures with the learned potential PET-MAD and D3(BJ), 2 runs (133 atoms): 85 to 301 s each on 8 vCPUs (AMD EPYC, Intel Xeon).", "r²SCAN+rVV10 relaxation in VASP, with the learned potential PET-MAD choosing the steps, 11 runs (105 to 133 atoms): 792 to 2,872 s each on 32 vCPUs (AMD EPYC, Intel Xeon).", "r²SCAN+rVV10 single point in VASP, after a rough start in RPBE, 14 runs (105 to 133 atoms): 679 to 1,721 s each on 32 vCPUs (AMD EPYC, Intel Xeon).", "r²SCAN+rVV10 relaxation of a molecule in VASP, with the learned potential PET-MAD choosing the steps, 3 runs (16 to 28 atoms): 209 to 1,233 s each on 8 vCPUs (AMD EPYC).", "r²SCAN+rVV10 single point of a molecule in VASP, after a rough start in RPBE, 3 runs (16 to 28 atoms): 155 to 297 s each on 8 vCPUs (AMD EPYC).", "r²SCAN+rVV10 search for saddles and their ends in VASP, with the learned potential PET-MAD choosing the steps (133 atoms): 42,854 s on 32 vCPUs (AMD EPYC).", "search for the lowest product with the learned potential PET-MAD and D3(BJ) (133 atoms): 433 s on 16 vCPUs (Intel Xeon).", "rev-vdW-DF2 single point in VASP, after a rough start in RPBE, 6 runs (105 to 133 atoms): 624 to 1,005 s each on 16 vCPUs (AMD EPYC, Intel Xeon).", "RPBE single point in VASP, after a rough start in RPBE, 6 runs (105 to 133 atoms): 434 to 607 s each on 16 vCPUs (AMD EPYC, Intel Xeon).", "HSE06-D3(BJ) single point in VASP, after a rough start in RPBE, 6 runs (105 to 133 atoms): 1,238 to 2,563 s each on 32 vCPUs (AMD EPYC, Intel Xeon).", "rev-vdW-DF2 single point of a molecule in VASP, after a rough start in RPBE, 2 runs (16 to 28 atoms): 79 to 93 s each on 8 vCPUs (AMD EPYC).", "RPBE single point of a molecule in VASP, after a rough start in RPBE, 2 runs (16 to 28 atoms): 46 to 52 s each on 8 vCPUs (AMD EPYC).", "HSE06-D3(BJ) single point of a molecule in VASP, after a rough start in RPBE, 2 runs (16 to 28 atoms): 73 to 110 s each on 8 vCPUs (AMD EPYC, Intel Xeon).", "r²SCAN+rVV10 force constants by finite differences in VASP, 5 runs (105 to 133 atoms): 5,288 to 36,048 s each on 32 vCPUs (AMD EPYC, Intel Xeon).", "r²SCAN+rVV10 force constants by finite differences in VASP, 2 runs (16 to 28 atoms): 1,487 to 8,823 s each on 8 vCPUs (AMD EPYC)."]}